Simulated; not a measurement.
{"formula": "FePt3Zn2", "space_group": "P4/mmm", "property": "magnetic ground state among collinear orders", "method": {"name": "r²SCAN", "program": "dft", "known_error": "On metals of V to Ni other than oxides and halides in our tests, it told rightly whether a magnet has a net moment or is an antiferromagnet in 82 of 96, made strong magnets' net moments 14% too large on average, and gave moments to 13 of 22 that have no magnetic order. Its competing phases and elements may have used any of our builds. Put on one zero, their energies agreed within 0.13 meV per atom in nine of ten, but about one magnetic run in fifty ended in another state."}, "notes": ["The moments are spins alone, and a site's is that within a sphere whose radius is about 0.4 of its atom's shortest bond.", "A label such as Pt2 counts that element's sites, in the structure's order.", "The values with spin–orbit coupling rest on a further run, with no atom moved and the spins started along c. All the others leave it out.", "Moments that are too large can reverse the polarisation's sign, as they do in iron.", "r²SCAN puts the magnetic metals Cr, Fe and Co too low in energy beside many of their compounds, so one that has been made can seem unstable, most of all where that element is among its competing phases.", "In our tests r²SCAN made most magnetic metals' net moments too large, a few by over half. A weak moment can be several times too large, and even a large one may not be real."], "caution": "Some of these results are doubtful; see the notes after them.", "values": {"magnetic_order": "ferromagnetic", "kind_of_order_is_decided_in_this_method": false, "net_moment_μB_per_formula_unit": 3.84, "magnetisation_T": 0.52, "site_moments_μB": {"Fe": 3.41, "Pt2": 0.24}, "spin_polarisation_at_fermi_level_percent": -41, "with_spin_orbit": {"sizes_of_spin_moments_μB": {"Fe": 3.41, "Pt": {"from": 0.03, "to": 0.24}}, "net_spin_moment_μB_per_formula_unit": 3.87}, "without_it_on_the_same_k_points": {"sizes_of_spin_moments_μB": {"Fe": 3.43, "Pt": {"from": 0.03, "to": 0.25}}, "net_spin_moment_μB_per_formula_unit": 3.93}, "list_of_orders": [{"order": "spins opposed in none of the Fe–Fe pairs at 3.16 Å and all at 8.55 Å", "energy_meV_per_magnetic_atom": -5.5}, {"order": "parallel spins", "energy_meV_per_magnetic_atom": 0}, {"order": "spins opposed in none of the Fe–Fe pairs at 3.16 Å and half at 8.55 Å", "energy_meV_per_magnetic_atom": 6.5}, {"order": "spins opposed in half of the Fe–Fe pairs at 3.16 Å and none at 8.55 Å", "energy_meV_per_magnetic_atom": 44}, {"order": "spins opposed in all of the Fe–Fe pairs at 3.16 Å and all at 8.55 Å", "energy_meV_per_magnetic_atom": 46}]}, "structure": {"cell": {"a": 3.157, "c": 8.545}, "sites": [["Fe", "1a", 0, 0, 0], ["Pt", "1d", 0.5, 0.5, 0.5], ["Pt", "2h", 0.5, 0.5, 0.1646], ["Zn", "2g", 0, 0, 0.3331]], "relaxed_in": "r²SCAN", "starting_structure": "a calculated one from the Alexandria database"}, "ground_state": {"method": "r²SCAN", "program": "dft", "energy_above_hull_meV_per_atom": 53}, "notes_on_the_results": {"notes": ["By their coarse meshes of k-points, the list's energies can be several meV off.", "The polarisation is averaged over about 0.1 eV, and is negative since it favours the minority spin.", "In a separate calculation of its elastic constants at 0 K, a strain lowered the structure's energy, so it came out mechanically unstable. These values are for it undistorted.", "The magnetic order is undecided, since the lowest states are too close to rank with confidence. One of them has opposed spins and no net moment, and the values are for another.", "This is the lowest state found from ten collinear starts. The list's distances and energies, per Fe, are from rougher runs with fewer k-points, on the structure relaxed from parallel spins. With the two compared states relaxed and with the full k-points, the best other state lies 1.4 meV per Fe higher. The list leaves out further states, from +55 up."]}}